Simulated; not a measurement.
{"formula": "TiW5Cr6", "space_group": "Immm", "property": "electric field gradients and quadrupole couplings", "method": {"name": "r²SCAN", "program": "dft", "known_error": "In our tests on 74 crystals, none a known magnet or with a U, 83 quadrupole couplings lay typically 10% from the measured ones, but small ones can be far off, and in four salts with nearly degenerate d orbitals Fe's Mössbauer splittings were mostly 1.6 to 3 times too large."}, "notes": ["Spin–orbit coupling is left out, which can move the gradients at and beside W. In our tests it moved some heavy elements' by next to nothing, and Bi's in Bi₂Se₃ by over half.", "The gradients are those of the magnetic state, whose order, uneven filling of the orbitals or slight distortion can give a site a gradient or an asymmetry that the structure's symmetry forbids.", "The remaining notes are on the crystal's structure and ground state.", "r²SCAN puts the magnetic metals Cr, Fe and Co too low in energy beside many of their compounds, so one that has been made can seem unstable, most of all where that element is among its competing phases.", "r²SCAN can give a metal moments that are too large, or that the real one lacks, and can choose the wrong order."], "caution": "Some of these results are doubtful; see the notes after them.", "structure": {"cell": {"a": 4.26, "b": 6.027, "c": 12.768}, "sites": [["Ti", "2a", 0, 0, 0], ["W", "2d", 0.5, 0, 0.5], ["W", "4i", 0, 0, 0.3335], ["W", "4j", 0.5, 0, 0.166], ["Cr", "4h", 0, 0.2481, 0.5], ["Cr", "8l", 0, 0.251, 0.1677]], "relaxed_in": "r²SCAN", "starting_structure": "a calculated one from the Alexandria database"}, "values": {"sites": null}, "ground_state": {"method": "r²SCAN", "program": "dft", "energy_above_hull_meV_per_atom": 147, "magnetic_order": "ferromagnetic", "kind_of_order_is_decided_in_this_method": false}, "notes_on_the_results": {"notes": ["The gradients are for atoms at rest. Vzz is the tensor's principal value of largest size, in 10²¹ V/m², and η its asymmetry. C_Q is the size of eQVzz/h, for ⁴⁹Ti, which has spin 7/2 and Q = +247 mb (Stone, IAEA, INDC(NDS)-0833, 2021). A site's number counts its element's sites in the structure's order. None is given as a value, since a gradient at Ti didn't settle.", "The gradient at Ti didn't settle, since its Vzz of about +0.27 changes by 0.10 on a coarser mesh of k-points.", "Vzz at other sites: W1 +1.21, W2 −0.60, W3 −0.67, Cr1 +0.69, Cr2 +0.49. Vzz at W is unsure, since it changes much with the k-points.", "At another element's site that isn't called unsure, a coarser mesh of k-points may change the gradient by up to a quarter, or by 0.04 × 10²¹ V/m² where it is small.", "The remaining notes are on the crystal's structure and ground state.", "The magnetic order is undecided, since the lowest states are too close to rank with confidence."]}, "run_times": {"this_property": ["r²SCAN single point with electric field gradients, 2 runs (12 atoms, spin-polarised): 57 s (540 k-points) and 78 s (1,125 k-points) on 16 vCPUs (AMD EPYC)."]}}